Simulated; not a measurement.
{"formula": "PtTe2Br", "space_group": "C2/m", "property": "electric field gradients and quadrupole couplings", "method": {"name": "r²SCAN+rVV10", "program": "dft", "known_error": "In our tests on 74 crystals, 83 quadrupole couplings of various elements lay typically 10% from the measured ones, and within 25% four times in five, though small ones can be far off."}, "notes": ["The gradients are for atoms at rest. Vzz is the tensor's principal value of largest size. A coupling is the size of eQVzz/h, for the isotope's tabulated quadrupole moment Q (Stone, IAEA, INDC(NDS)-0833, 2021).", "Spin–orbit coupling is left out, which can move the gradients at and beside Pt and Te. In our tests it moved some heavy elements' by next to nothing, and Bi's in Bi₂Se₃ by over half."], "caution": "Some of these results are doubtful; see the notes after them.", "structure": {"cell": {"a": 7.003, "b": 4.044, "c": 7.723, "beta": 107.35}, "sites": [["Pt", "2a", 0, 0, 0], ["Te", "4i", 0.2746, 0, 0.8208], ["Br", "2d", 0, 0.5, 0.5]], "relaxed_in": "r²SCAN+rVV10", "starting_structure": "a calculated one from the Open Quantum Materials Database"}, "values": {"sites": {"Pt": {"Vzz_1e21_V_per_m2": null}, "Te": {"Vzz_1e21_V_per_m2": 12.9, "asymmetry": 0.05}, "Br": {"Vzz_1e21_V_per_m2": 17.7, "asymmetry": 0.06, "Vzz_axis": "at 43° to its shortest bond (to Te)", "isotope": "79Br", "quadrupole_coupling_size_MHz": 132, "highest_NQR_line_MHz": 66.1}}}, "ground_state": {"method": "r²SCAN+rVV10", "program": "dft", "energy_above_hull_meV_per_atom": 10, "magnetic_order": "none"}, "notes_on_the_results": {"notes": ["In 10²¹ V/m², Vzz comes out as +11.0 (asymmetry 0.03) at Pt. That isn't given as a value, since it's what is left of large parts that cancel, on which our codes have disagreed.", "By Löwdin's projections, Br's p orbital along the axis of Vzz holds 1.72 electrons, and the two across it 1.85 each on average. These counts move charge from anions to cations, so they compare only between sites with like neighbours, and to about 0.03 electron. In our tests an imbalance of under 0.2 electron followed the gradient poorly.", "At Te, a coarser mesh of k-points may change the gradient by up to a quarter, or by 0.04 × 10²¹ V/m² where it is small.", "The remaining notes are on the crystal's structure and ground state.", "The crystal's structure is within 0.1 Å of space group R-3m."]}, "run_times": {"this_property": ["r²SCAN+rVV10 single point with electric field gradients, 2 runs (4 atoms): 10 s (3,600 k-points) and 26 s (10,192 k-points) on 16 vCPUs (AMD EPYC).", "r²SCAN+rVV10 single point (4 atoms, 2,160 k-points): 26 s on 16 vCPUs (Intel Xeon).", "Together these used 17 vCPU-minutes."]}}